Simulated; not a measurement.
{"material": "amorphous Si₃₇In₁₂Te₅₁", "family": "infrared chalcogenide glasses", "design": {"base": "Te", "second": "Si", "second_percent": 37, "third": "In", "third_percent": 12, "fourth": null, "fourth_percent": 0}, "nominal_atomic_percent": {"In": 12.0, "Si": 37.0, "Te": 51.0}, "method": "One cell of this glass, which learned potentials quenched from the melt and DFT then relaxed. One cell's values scatter about the glass's. The melts were cooled under a load, which was chosen to bring six trial glasses near their measured densities. So fast a quench leaves more disorder than a real glass has, and the composition may really crystallise or unmix. VASP then calculated the cells in r²SCAN+rVV10 at one k-point, without spin. A cell counts as relaxed if no force is over 0.15 eV/Å. A learned potential proposes how the ions follow a strain or a field, and directions in which it slides are pinned. That can leave one cell's modulus a fifth too high. The moduli are Voigt's averages, an upper bound. Neighbours are counted within 0.4 Å of the sum of their covalent radii but not across four-membered rings, and their means are over the atoms. The mean bond length averages each kind of bond's median. The formation energy is from the elements' crystals and molecules, whose runs had their own cutoff and k-meshes, with no correction. The electrons' responses are plain r²SCAN's. The spectrum is of independent electrons on a finer mesh, with the empty bands raised by HSE06's shift. Tauc's line is fitted where α is 100,000 to 400,000 per cm. The index is at 1550 nm, from that spectrum alone. The index leaves out the defects' absorption, below the Tauc gap or under 0.25 eV in r²SCAN. A nearly gapless cell's index can be a fifth from the others'.", "check_against_measurements": {"summary": "Against measurements on chalcogenide films and glasses, this method's mean error, and its root-mean-square error in a change, were: density 3% low and 4% (32 cases, and 1 with no value); Young's modulus 14% low and 20% (32 cases); index 7% high and 11% (18 cases); dielectric constant κ 4% high and 24% (8 cases, and 2 with no value); Tauc gap 22% low and 29% (27 cases). Over amorphous materials of all sorts, they were 1% high and 2% for 50 bond lengths, and 1% high and 13% for 53 coordination numbers. Between like materials the Tauc gap did no better than predicting no change. There were too few cases to judge dielectric constant κ. No formation energy or thermal conductivity was compared.", "properties": {"density": {"bar": "met", "least_change_taken_as_resolved": "10%"}, "Young's modulus": {"bar": "missed, with an error in a change of 20%, against a bar of 13% and 44% for predicting no change", "least_change_taken_as_resolved": "22%"}, "refractive index": {"bar": "missed, with an error in a change of 11%, against a bar of 3.5% and 22% for predicting no change", "least_change_taken_as_resolved": "13%"}, "mean bond length": {"bar": "missed, with an error in a change of 2.7% among films, against a bar of 2% and 22% for predicting no change", "least_change_taken_as_resolved": "4%"}, "mean coordination number": {"bar": "missed, with an error in a change of 13% (15% among films), against a bar of 10% and 69% for predicting no change", "least_change_taken_as_resolved": "17%"}}, "failed": {"Tauc gap, between like materials": "an error in a change of 29%, against a bar of 9% and 24% for predicting no change"}}, "atoms_in_the_cell": {"In": 12, "Si": 37, "Te": 51}, "density_g_per_cm3": 4.517, "youngs_modulus_gpa": 26.966, "mean_coordination": 3.0, "mean_bond_length_angstrom": 2.587, "formation_energy_ev_per_atom": -0.047, "static_dielectric_constant": 12.555, "refractive_index": 3.205, "tauc_gap_ev": 1.056, "bulk_modulus_gpa": 19.984, "shear_modulus_gpa": 10.574, "electronic_dielectric_constant": 9.215, "hse06_gap_between_levels_at_gamma_ev": 1.025, "failures": [], "structure_from_the_learned_potential": {"cubic_cell_side_angstrom": 14.866, "positions_angstrom": {"In": [[9.132, 10.639, 9.869], [9.84, 5.321, 12.23], [9.277, 10.794, 14.37], [6.672, 12.089, 9.37], [5.685, 9.671, 11.978], [11.056, 0.138, 1.791], [8.719, 3.593, 9.184], [13.294, 7.936, 10.07], [14.827, 7.877, 5.469], [3.374, 4.589, 7.106], [12.195, 10.788, 7.023], [5.702, 5.762, 10.435]], "Si": [[6.556, 8.344, 7.417], [6.726, 6.315, 6.27], [12.385, 3.696, 9.801], [13.573, 2.168, 13.641], [0.061, 12.443, 12.847], [2.563, 11.632, 1.333], [8.723, 7.471, 3.556], [0.256, 0.115, 1.69], [5.645, 0.789, 1.096], [12.012, 2.193, 8.035], [8.08, 9.916, 6.49], [1.641, 14.161, 13.244], [0.708, 1.756, 7.024], [3.869, 14.456, 2.054], [14.59, 3.887, 6.958], [6.578, 7.139, 2.696], [13.466, 4.341, 14.682], [5.647, 2.763, 2.373], [0.72, 10.623, 2.32], [14.263, 9.803, 0.545], [1.35, 11.288, 5.976], [13.211, 0.321, 0.287], [14.251, 7.506, 1.311], [5.491, 14.414, 12.417], [2.073, 13.857, 0.674], [12.086, 12.059, 10.79], [12.394, 6.505, 2.463], [0.654, 10.211, 13.448], [6.453, 7.046, 14.234], [2.9, 0.985, 3.698], [1.326, 0.226, 5.293], [4.301, 8.918, 7.77], [12.965, 13.176, 13.937], [14.533, 14.191, 3.848], [6.408, 5.479, 1.121], [14.709, 11.821, 4.144], [7.651, 14.494, 0.618]], "Te": [[14.532, 12.355, 10.369], [1.149, 5.222, 5.369], [8.925, 13.188, 2.333], [12.29, 6.147, 13.364], [10.159, 8.947, 7.683], [9.318, 1.229, 14.536], [10.968, 13.605, 12.446], [11.28, 9.8, 11.663], [3.31, 13.614, 11.438], [7.416, 12.303, 6.652], [12.226, 7.106, 4.874], [0.707, 5.737, 0.059], [4.124, 4.421, 1.18], [6.282, 4.297, 7.757], [7.411, 7.908, 9.762], [4.831, 2.262, 4.736], [7.526, 3.719, 11.753], [10.721, 5.616, 9.448], [11.009, 12.775, 8.638], [8.642, 9.927, 4.063], [12.366, 10.959, 4.298], [4.926, 6.424, 4.509], [1.271, 2.38, 2.308], [2.838, 2.082, 8.324], [4.403, 6.807, 12.782], [4.442, 12.151, 2.95], [6.933, 14.713, 10.391], [10.184, 7.305, 1.475], [14.683, 4.671, 9.417], [9.027, 5.804, 5.433], [12.263, 3.754, 6.093], [0.932, 1.664, 12.528], [7.941, 3.748, 2.095], [3.288, 9.621, 5.529], [9.699, 1.267, 8.066], [12.241, 11.355, 0.722], [1.317, 8.184, 2.951], [0.011, 9.759, 7.634], [12.502, 3.986, 2.132], [11.701, 2.364, 11.861], [0.858, 8.522, 11.671], [6.507, 12.727, 14.021], [4.064, 10.765, 9.472], [4.945, 1.662, 13.693], [6.109, 8.997, 1.03], [2.286, 13.394, 6.974], [3.21, 6.895, 8.93], [13.788, 0.418, 8.227], [8.504, 7.771, 13.01], [3.041, 10.052, 14.3], [12.258, 0.233, 4.397]]}}, "structure_relaxed_by_dft": {"cubic_cell_side_angstrom": 14.86, "positions_angstrom": {"In": [[8.946, 10.064, 10.129], [9.753, 5.395, 12.178], [9.377, 10.926, 14.278], [6.843, 11.952, 9.542], [5.658, 9.639, 11.92], [11.043, 0.216, 1.755], [8.608, 3.637, 9.166], [13.329, 7.812, 10.043], [0.439, 7.82, 5.454], [3.42, 4.631, 7.698], [12.029, 10.843, 7.069], [5.164, 4.987, 10.749]], "Si": [[6.478, 8.249, 7.481], [6.773, 6.333, 6.187], [12.359, 3.655, 9.755], [13.637, 2.128, 13.547], [0.046, 12.518, 12.853], [2.481, 11.659, 1.418], [8.753, 7.571, 3.517], [0.248, 0.15, 1.68], [5.643, 0.781, 1.113], [12.008, 2.248, 7.907], [7.985, 9.873, 6.6], [1.672, 14.174, 13.276], [0.746, 1.729, 7.005], [3.86, 14.466, 2.054], [14.73, 3.901, 6.969], [6.623, 7.206, 2.633], [13.434, 4.316, 14.531], [5.659, 2.782, 2.302], [0.678, 10.553, 2.384], [14.249, 9.83, 0.557], [1.133, 11.294, 6.035], [13.23, 0.384, 0.272], [14.314, 7.503, 1.163], [5.537, 14.344, 12.443], [2.055, 13.864, 0.708], [12.009, 12.068, 10.779], [12.497, 6.534, 2.415], [0.675, 10.316, 13.5], [6.444, 7.17, 14.219], [2.907, 1.021, 3.667], [1.337, 0.234, 5.248], [4.219, 8.876, 7.777], [12.961, 13.236, 13.954], [14.5, 14.199, 3.827], [6.445, 5.55, 1.064], [14.577, 11.803, 4.151], [7.64, 14.488, 0.646]], "Te": [[14.462, 12.475, 10.398], [1.515, 5.124, 5.485], [8.949, 13.179, 2.334], [12.302, 6.1, 13.16], [10.092, 8.875, 7.7], [9.285, 1.207, 14.493], [10.895, 13.566, 12.516], [11.421, 9.74, 11.664], [3.339, 13.552, 11.489], [7.34, 12.263, 6.777], [12.588, 7.214, 4.801], [0.698, 5.714, 14.725], [4.186, 4.46, 1.052], [6.292, 4.185, 7.413], [7.127, 7.621, 9.83], [4.84, 2.282, 4.669], [7.738, 3.487, 11.819], [10.684, 5.591, 9.394], [10.842, 12.796, 8.7], [8.506, 9.989, 4.151], [12.162, 11.128, 4.343], [4.98, 6.54, 4.425], [1.277, 2.418, 2.278], [2.84, 1.978, 8.427], [4.341, 6.947, 12.908], [4.362, 12.17, 3.036], [7.056, 14.628, 10.468], [10.291, 7.463, 1.486], [14.702, 4.589, 9.471], [9.113, 5.908, 5.358], [12.427, 3.899, 6.045], [1.06, 1.698, 12.547], [7.957, 3.798, 2.037], [3.046, 9.562, 5.538], [9.632, 1.47, 7.713], [12.287, 11.424, 0.772], [1.451, 8.096, 2.691], [14.671, 9.76, 7.69], [12.461, 4.005, 1.996], [11.818, 2.137, 11.724], [0.818, 8.67, 11.672], [6.493, 12.672, 14.085], [4.095, 10.78, 9.421], [5.01, 1.629, 13.668], [6.249, 9.139, 1.054], [2.249, 13.363, 6.933], [2.958, 7.07, 9.052], [13.746, 0.417, 8.14], [8.54, 7.841, 13.017], [3.062, 10.148, 14.351], [12.256, 0.329, 4.362]]}}, "run_times": ["melt and quench on a learned NEP in LAMMPS, and an anneal on PET-MAD-S 1.6, 6 runs (100 atoms): 876 to 1,242 s each on 4 vCPUs (AMD EPYC, Intel Xeon).", "r²SCAN+rVV10 relaxation in VASP, 6 runs (100 atoms): 596 to 2,124 s each on 16 vCPUs (AMD EPYC, Intel Xeon).", "r²SCAN response to a field in VASP, 4 runs (100 atoms): 1,727 to 4,227 s each on 16 vCPUs (AMD EPYC, Intel Xeon).", "r²SCAN+rVV10 force constants in VASP, 4 runs (100 atoms): 469 to 730 s each on 16 vCPUs (AMD EPYC, Intel Xeon).", "r²SCAN+rVV10 elastic constants in VASP, 6 runs (100 atoms): 779 to 1,637 s each on 16 vCPUs (AMD EPYC, Intel Xeon).", "HSE06 levels in VASP, 4 runs (100 atoms): 130 to 316 s each on 16 vCPUs (AMD EPYC, Intel Xeon).", "r²SCAN optical spectrum in VASP, 4 runs (100 atoms): 550 to 737 s each on 16 vCPUs (AMD EPYC, Intel Xeon)."]}